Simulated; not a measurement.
{"material": "amorphous SiO₂/largely crystalline HfO₂ with an oxide layer of 75% Y and 25% Nb", "family": "dipole layers between amorphous silica and largely crystalline hafnia", "design": {"dopant": "Nb", "codopant": "Y", "share": 75}, "added_cations_1e14_per_cm2": {"Nb": 1.81, "Y": 5.44}, "method": "Learned potentials made this structure. NEP89 quenched the two films, and PET-MAD relaxed them, and then, with every mass set to 25 u, melted the middle of the stack at 5000 K, held it at 3200 K for 4.5 ps, cooled it to 1400 K in 9 ps and then to 100 K, and relaxed it. r²SCAN at 500 eV (PAW, Γ point, dipole correction) then relaxed it for up to 12 steps, towards 0.12 eV/Å. Atoms tagged 0 stayed where the potentials put them, and those tagged 2 moved as one body. The undoped stacks' and crystalline oxides' values were calculated beforehand in the DFT code, with the same PAW files. A threshold shift is the vacuum step of a blank, which is the same stack with a layer of HfO₂, less this stack's.", "check_against_measurements": "This method missed its check: for six elements, differences between mean shifts were 0.32 V off, where 0.25 was allowed and predicting no change gives 0.44. That supports a large change's direction, and not its size. The other quantities are unchecked. No measured shift was compared for Nb. Measured with Y alone, in other stacks: −0.14 V for 0.1 nm of its oxide, and −0.22 V for 0.7 nm (Zheng et al., IEEE Transactions on Electron Devices, 2022).", "limits": "There is no silicon channel, gate metal or fixed charge, and the layer was put at the interface by hand. The potentials have no explicit long-range electrostatics. PET-MAD's energies favour large dipoles more than r²SCAN's do, so it probably exaggerates differences between layers. The slab's free faces can set its gap. The melt's height is fixed by an assumed volume for each oxide, which the added thickness mostly repeats.", "note": "This is one small glass. Its step scatters from glass to glass by 0.6 to 1.2 V, depending on the layer, so only the mean of many is a prediction. A state's shares are as the DFT code divides it among the atoms, and another division would give other shares.", "zero_of_the_shifts": "The blank only adds HfO₂ to HfO₂, which should shift nothing, yet its vacuum step lies 0.26 ± 0.05 V from that of the stack with no layer, for an unknown cause. So the zero of these shifts is unsure by about that much, and those from the blank were mostly more negative than the measured ones.", "threshold_shift_of_all_cells_V": {"mean": -0.374, "standard_error": 0.071, "cells": 128, "mean_from_the_stack_with_no_layer": -0.109}, "r2SCAN": {"vacuum_step_hafnia_less_silica_eV": -1.943, "slab_gap_eV": 3.51, "highest_filled_state_shares": {"Si": 0.0, "O": 0.95, "Hf": 0.05, "Y": 0.0, "Nb": 0.0}, "lowest_empty_state_shares": {"Si": 0.0, "O": 0.33, "Hf": 0.07, "Y": 0.01, "Nb": 0.59}, "threshold_shift_V": -0.459, "largest_force_left_eV_per_angstrom": 0.053, "dopants": {"Nb": {"effective_coordination_number": 5.62, "oxygen_bond_angstrom": 1.964, "share_of_its_oxygens_on_Si": 0.33, "share_of_its_oxygens_on_Hf": 0.67}, "Y": {"effective_coordination_number": 4.91, "oxygen_bond_angstrom": 2.255, "share_of_its_oxygens_on_Si": 0.5, "share_of_its_oxygens_on_Hf": 0.58}}, "Si_O_Si_bridges": 39, "oxygens_on_one_Si": 18, "O_O_bonds": 0}, "structure_from_the_learned_potentials": {"cell_angstrom": [10.5, 10.5, 29.0], "elements": "Si O O O O O Si Si Si O O Si O O O O Si O Si O O Si Si O O O Si O O Si O O Si Si O Si O Si O O Si Si Si O O O O O Si O O O O O O O O O Si O O O Si O Si O Si O O O Si O Hf Hf Hf O O O O O O O O O O O O Hf Hf Hf O O Hf Hf Hf O Hf Hf O Hf Hf O O O O O Hf O O O Hf Hf O Hf O O O Hf O Hf O O O O O O O O Hf O O O O O O Hf Hf Hf O Hf O O O O Y O Y O O O O O O O Y Y Nb O O O O O Y Nb Y O", "tags": "1110001011101001010110000001010001111000110010010101001010110110100101012222112221122111111211222121212111221111211122122111122222122121222111221111111111111111111111", "positions_angstrom": [[8.716, 5.676, 11.082], [9.142, 5.142, 9.623], [4.484, 0.342, 9.864], [1.648, 9.165, 5.445], [3.771, 7.743, 5.067], [7.476, 1.032, 5.708], [0.012, 1.887, 13.731], [8.667, 5.42, 8.121], [1.095, 7.464, 16.775], [0.365, 3.524, 13.971], [4.496, 4.912, 10.71], [5.131, 8.196, 5.854], [10.415, 9.239, 12.013], [7.151, 5.95, 8.002], [3.136, 3.356, 7.011], [5.618, 6.774, 12.331], [9.757, 3.975, 6.099], [9.832, 5.184, 12.149], [4.71, 3.02, 6.983], [1.192, 6.746, 13.771], [2.225, 4.401, 9.116], [0.182, 9.459, 6.061], [2.316, 7.725, 5.764], [6.136, 0.165, 7.731], [9.752, 8.157, 5.724], [8.655, 4.036, 7.288], [6.038, 0.501, 6.171], [2.069, 10.248, 10.727], [9.465, 2.635, 5.294], [3.054, 5.422, 10.128], [4.958, 1.707, 6.045], [1.26, 6.576, 5.344], [10.224, 6.617, 5.909], [3.604, 0.029, 11.201], [5.497, 4.204, 13.026], [5.688, 5.29, 11.793], [8.8, 7.705, 13.557], [5.891, 5.716, 7.013], [1.317, 1.88, 8.312], [0.708, 3.971, 6.816], [5.672, 1.2, 9.039], [4.286, 3.993, 14.102], [0.189, 0.71, 8.471], [9.818, 6.382, 7.48], [7.737, 9.54, 12.043], [0.458, 9.828, 7.637], [9.933, 0.17, 5.346], [7.234, 5.021, 11.316], [9.016, 1.282, 6.062], [1.968, 5.566, 11.33], [6.062, 6.858, 5.839], [10.252, 0.515, 10.025], [9.345, 1.273, 7.682], [4.539, 5.926, 7.904], [3.915, 9.277, 12.207], [2.402, 7.455, 7.374], [8.75, 7.31, 11.005], [9.585, 5.311, 5.171], [0.606, 0.053, 11.322], [2.844, 4.41, 13.543], [4.741, 8.423, 7.425], [3.675, 1.324, 12.222], [8.944, 8.449, 12.157], [5.104, 2.772, 8.527], [4.259, 1.032, 13.73], [5.697, 9.625, 5.348], [1.774, 3.389, 7.881], [3.293, 7.012, 9.694], [5.662, 4.224, 6.413], [1.518, 8.886, 16.135], [3.788, 7.325, 8.181], [6.821, 1.464, 10.108], [4.31, 4.551, 23.493], [7.81, 9.804, 23.511], [6.06, 1.887, 22.396], [7.81, 0.772, 22.118], [2.594, 9.782, 19.232], [10.059, 6.951, 16.541], [6.062, 8.509, 23.88], [4.311, 3.298, 21.908], [7.814, 8.553, 21.926], [6.107, 7.337, 20.221], [5.942, 9.816, 20.069], [6.058, 5.698, 23.925], [6.057, 0.452, 23.932], [2.154, 3.23, 16.363], [8.958, 2.212, 16.599], [1.013, 8.778, 19.877], [4.211, 8.597, 19.692], [9.62, 6.112, 18.649], [4.538, 7.095, 18.246], [4.31, 0.771, 22.111], [10.454, 3.397, 16.114], [0.868, 3.332, 19.579], [4.31, 9.805, 23.508], [0.81, 0.772, 22.112], [0.81, 4.552, 23.498], [5.25, 8.033, 16.404], [4.313, 8.55, 21.924], [4.238, 3.248, 19.726], [7.809, 4.551, 23.496], [6.776, 8.521, 15.317], [2.56, 0.455, 23.929], [4.446, 2.424, 14.53], [6.385, 6.246, 16.665], [0.207, 4.488, 17.834], [2.562, 7.141, 22.405], [9.557, 3.259, 23.871], [8.775, 4.631, 15.593], [8.952, 1.758, 13.403], [7.793, 3.55, 19.889], [9.189, 1.103, 18.316], [9.563, 8.511, 23.881], [7.903, 8.82, 19.768], [7.866, 7.335, 18.417], [6.105, 4.718, 20.162], [7.811, 6.026, 22.113], [9.56, 1.89, 22.4], [2.624, 7.486, 20.376], [9.562, 7.142, 22.406], [2.562, 5.7, 23.926], [4.229, 1.839, 18.165], [9.8, 9.872, 19.435], [9.579, 7.42, 20.285], [2.514, 2.25, 20.318], [2.562, 3.259, 23.864], [0.806, 3.299, 21.914], [9.561, 0.454, 23.933], [2.56, 1.888, 22.394], [7.81, 3.299, 21.911], [2.599, 4.39, 19.027], [9.56, 5.699, 23.926], [0.812, 6.024, 22.112], [0.879, 7.411, 18.42], [0.811, 8.55, 21.924], [5.876, 0.693, 18.638], [0.81, 9.806, 23.507], [6.061, 7.142, 22.404], [6.059, 3.257, 23.865], [3.194, 4.748, 17.032], [5.942, 2.068, 20.294], [4.882, 9.632, 17.636], [4.312, 6.024, 22.107], [2.56, 8.512, 23.878], [5.889, 8.65, 13.221], [4.205, 7.975, 14.769], [7.059, 3.764, 16.502], [9.646, 4.627, 20.067], [0.57, 1.404, 15.195], [7.67, 10.22, 18.206], [0.797, 1.18, 12.477], [2.217, 6.346, 16.438], [5.759, 0.443, 13.497], [0.668, 1.798, 18.123], [2.394, 8.694, 14.031], [7.344, 1.172, 12.138], [6.157, 6.038, 18.723], [9.387, 2.094, 20.087], [7.303, 2.269, 18.31], [5.024, 4.423, 18.05], [3.261, 0.197, 14.717], [7.842, 4.869, 18.275], [2.384, 1.024, 16.726], [1.121, 5.162, 12.937], [8.277, 6.845, 15.396], [4.618, 4.681, 15.523]]}, "structure_after_r2SCAN": {"cell_angstrom": [10.5, 10.5, 29.0], "elements": "Si O O O O O Si Si Si O O Si O O O O Si O Si O O Si Si O O O Si O O Si O O Si Si O Si O Si O O Si Si Si O O O O O Si O O O O O O O O O Si O O O Si O Si O Si O O O Si O Hf Hf Hf O O O O O O O O O O O O Hf Hf Hf O O Hf Hf Hf O Hf Hf O Hf Hf O O O O O Hf O O O Hf Hf O Hf O O O Hf O Hf O O O O O O O O Hf O O O O O O Hf Hf Hf O Hf O O O O Y O Y O O O O O O O Y Y Nb O O O O O Y Nb Y O", "tags": "1110001011101001010110000001010001111000110010010101001010110110100101012222112221122111111211222121212111221111211122122111122222122121222111221111111111111111111111", "positions_angstrom": [[8.623, 5.691, 11.048], [9.118, 5.125, 9.626], [4.426, 0.348, 9.79], [1.648, 9.165, 5.445], [3.771, 7.743, 5.067], [7.476, 1.032, 5.708], [-0.045, 1.884, 13.66], [8.667, 5.42, 8.121], [0.911, 7.511, 16.639], [0.28, 3.525, 13.879], [4.41, 4.92, 10.727], [5.131, 8.196, 5.854], [10.328, 9.222, 11.943], [7.151, 5.95, 8.002], [3.136, 3.356, 7.011], [5.567, 6.723, 12.403], [9.757, 3.975, 6.099], [9.713, 5.222, 12.148], [4.71, 3.02, 6.983], [1.07, 6.752, 13.74], [2.203, 4.407, 9.111], [0.182, 9.459, 6.061], [2.316, 7.725, 5.764], [6.136, 0.165, 7.731], [9.752, 8.157, 5.724], [8.655, 4.036, 7.288], [6.038, 0.501, 6.171], [2.008, 10.225, 10.673], [9.465, 2.635, 5.294], [2.991, 5.45, 10.121], [4.958, 1.707, 6.045], [1.26, 6.576, 5.344], [10.224, 6.617, 5.909], [3.548, 0.03, 11.118], [5.423, 4.132, 12.987], [5.618, 5.266, 11.792], [8.643, 7.764, 13.471], [5.891, 5.716, 7.013], [1.317, 1.88, 8.312], [0.708, 3.971, 6.816], [5.647, 1.199, 9.011], [4.168, 3.978, 14.029], [0.189, 0.71, 8.471], [9.818, 6.382, 7.48], [7.635, 9.582, 11.939], [0.458, 9.828, 7.637], [9.933, 0.17, 5.346], [7.15, 5.018, 11.271], [9.016, 1.282, 6.062], [1.853, 5.633, 11.27], [6.062, 6.858, 5.839], [10.206, 0.542, 10.011], [9.345, 1.273, 7.682], [4.539, 5.926, 7.904], [3.883, 9.287, 12.118], [2.402, 7.455, 7.374], [8.632, 7.324, 10.93], [9.585, 5.311, 5.171], [0.552, 0.034, 11.286], [2.756, 4.439, 13.443], [4.741, 8.423, 7.425], [3.616, 1.331, 12.131], [8.83, 8.481, 12.063], [5.104, 2.772, 8.527], [4.144, 1.026, 13.657], [5.697, 9.625, 5.348], [1.774, 3.389, 7.881], [3.286, 7.032, 9.693], [5.662, 4.224, 6.413], [1.33, 8.914, 15.968], [3.788, 7.325, 8.181], [6.785, 1.463, 10.084], [4.112, 4.635, 23.363], [7.612, 9.887, 23.381], [5.861, 1.97, 22.266], [7.612, 0.855, 21.989], [2.399, 9.863, 19.093], [9.89, 6.962, 16.404], [5.863, 8.593, 23.75], [4.113, 3.382, 21.778], [7.615, 8.636, 21.796], [5.92, 7.423, 20.097], [5.741, 9.902, 19.966], [5.859, 5.782, 23.796], [5.858, 0.536, 23.802], [1.984, 3.321, 16.256], [8.769, 2.246, 16.457], [0.83, 8.859, 19.745], [4.019, 8.675, 19.546], [9.429, 6.182, 18.529], [4.35, 7.132, 18.136], [4.112, 0.854, 21.981], [10.265, 3.436, 16.017], [0.676, 3.403, 19.447], [4.111, 9.889, 23.378], [0.611, 0.856, 21.982], [0.611, 4.636, 23.369], [5.103, 8.077, 16.298], [4.114, 8.634, 21.795], [4.042, 3.305, 19.604], [7.61, 4.634, 23.367], [6.639, 8.586, 15.248], [2.361, 0.539, 23.799], [4.249, 2.415, 14.482], [6.202, 6.29, 16.55], [0.006, 4.549, 17.721], [2.363, 7.224, 22.276], [9.358, 3.343, 23.742], [8.589, 4.662, 15.474], [8.914, 1.745, 13.284], [7.618, 3.62, 19.76], [9.007, 1.168, 18.181], [9.364, 8.595, 23.752], [7.718, 8.891, 19.641], [7.669, 7.41, 18.288], [5.951, 4.809, 20.07], [7.612, 6.11, 21.983], [9.361, 1.973, 22.27], [2.433, 7.569, 20.238], [9.363, 7.226, 22.277], [2.363, 5.783, 23.796], [4.048, 1.903, 18.036], [9.618, 9.948, 19.294], [9.38, 7.503, 20.158], [2.316, 2.322, 20.188], [2.363, 3.343, 23.734], [0.607, 3.382, 21.784], [9.363, 0.538, 23.803], [2.362, 1.972, 22.265], [7.611, 3.383, 21.781], [2.416, 4.451, 18.895], [9.361, 5.783, 23.796], [0.613, 6.107, 21.982], [0.667, 7.512, 18.281], [0.612, 8.633, 21.795], [5.697, 0.762, 18.527], [0.612, 9.89, 23.377], [5.862, 7.225, 22.275], [5.86, 3.341, 23.736], [3.042, 4.812, 16.924], [5.747, 2.146, 20.164], [4.701, 9.668, 17.548], [4.113, 6.108, 21.978], [2.362, 8.595, 23.749], [5.82, 8.67, 13.149], [4.08, 7.996, 14.666], [6.846, 3.834, 16.383], [9.461, 4.715, 19.96], [0.446, 1.43, 15.146], [7.476, 10.289, 18.099], [0.784, 1.123, 12.47], [2.065, 6.411, 16.361], [5.664, 0.471, 13.485], [0.474, 1.893, 17.98], [2.271, 8.701, 13.911], [7.251, 1.217, 12.104], [5.979, 6.103, 18.623], [9.202, 2.169, 19.954], [7.123, 2.343, 18.186], [4.858, 4.484, 17.967], [3.12, 0.187, 14.606], [7.664, 4.941, 18.162], [2.243, 1.104, 16.597], [1.02, 5.19, 12.874], [8.105, 6.87, 15.279], [4.507, 4.67, 15.444]]}, "run_times": ["melt and quench of 2 cells with the learned potential PET-MAD, 64 runs (166 atoms): 2,129 to 5,341 s each on 4 vCPUs (AMD EPYC, Intel Xeon).", "r²SCAN relaxation, 128 runs (166 atoms): 112 to 781 s each on 16 vCPUs (AMD EPYC, Intel Xeon).", "HSE06 single point, 4 runs (166 atoms): 390 to 720 s each on 16 vCPUs (AMD EPYC, Intel Xeon)."]}